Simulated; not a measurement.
{"formula": "CdGeAs2", "space_group": "I-42d", "property": "relaxed structure and ground state", "method": {"name": "vdW-DF2", "program": "VASP 6.6.1", "in_general": "The crystal is relaxed with density functional theory in VASP, a plane-wave PAW code, using vdW-DF2, a nonlocal van der Waals functional, with spin. DFT starts from a learned potential's guess (PET-MAD or PET-OMat) where that lies near the starting structure, and from the starting structure too where the guess goes far. A few collinear magnetic orders are tried wherever a moment survives, and the relaxation keeps the starting symmetry unless such an order lowers it. All this is at 0 K, for perfectly ordered crystals, without zero-point energy, spin–orbit coupling or a Hubbard U. VASP gives the energies, forces and stresses, and our own optimiser moves the atoms and the cell, with the stress corrected for the finite cutoff."}, "structure": {"cell": {"a": 6.249, "c": 11.859}, "sites": [["Cd", "4a", 0, 0, 0], ["Ge", "4b", 0, 0, 0.5], ["As", "8d", 0.276, 0.25, 0.125]], "relaxed_in": "vdW-DF2", "starting_structure": "a calculated one from the Materials Project", "before_relaxation": {"space_group": "I-42d", "cell": {"a": 5.978, "c": 11.329}, "sites": [["Cd", "4a", 0, 0, 0], ["Ge", "4b", 0, 0, 0.5], ["As", "8d", 0.2788, 0.25, 0.125]]}}, "values": {"volume_Å3_per_atom": 28.94, "density_g_per_cm3": 4.8, "formation_energy_eV_per_atom": -0.086, "band_gap_eV": 0.0, "magnetic_order": "none"}, "notes_on_the_results": {"notes": ["Relaxed CdGeAs₂: space group I-42d, 8 atoms in the primitive cell, 28.94 Å³ per atom, 4.80 g/cm³", "Neighbours: Cd has 4 As at 2.76 Å [CdAs₄ tetrahedron, angles 107 to 115°]. Ge has 4 As at 2.57 Å [GeAs₄ tetrahedron]. As has 2 Ge at 2.57 Å and 2 Cd at 2.76 Å.", "Formation energy: −0.086 eV per atom, from hcp Cd (space group P6_3/mmc), Ge (space group Fd-3m) and grey As (space group R-3m).", "Magnetism: no moments survive from a start with parallel spins.", "Band gap (vdW-DF2): none, or under 0.05 eV, as the valence and conduction bands touch or nearly do. They are at most 0.02 eV apart, and the search goes no further. The density of states at the Fermi level, averaged over about 0.1 eV, is under 0.02 per eV per atom."]}, "run_times": {"this_calculation": ["VASP, vdW-DF2 single point, 3 runs (8 atoms): from 42 s (3×3×3 k-mesh, spin-polarised, light settings) to 77 s (128 k-points) on 16 vCPUs, summing to 2.9 min.", "The learned potential PET-OMat, finite-difference Hessian to precondition DFT's relaxation (8 atoms): 11 s on 4 vCPUs (AMD EPYC).", "VASP, vdW-DF2 relaxation (8 atoms, 75 k-points, 4 steps): 2.5 min on 16 vCPUs (AMD EPYC).", "VASP, vdW-DF2 single point with band energies (8 atoms, 5×5×5 k-mesh, bands at 364 k-points): 7.3 min on 16 vCPUs (AMD EPYC).", "Together these used 3.4 vCPU-hours."]}}